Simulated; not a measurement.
{"formula": "Pt2Ge", "space_group": "P-62m", "property": "orbital make-up of the electronic states", "method": {"name": "r²SCAN, with Löwdin's projections of the states", "program": "our DFT code", "known_error": "In our tests on 61 crystals, our DFT code and VASP agreed within 0.05 eV on a centre and 1 point on a share nine times in ten, but another choice of orbitals often changes a share by 10 to 60% of itself, and typically moves a centre by 0.1 eV, or by 0.3 for an early metal's d and 0.7 for a metal's p."}, "notes": ["Our DFT code projects the states on free atoms' orbitals, made orthogonal by Löwdin's method, and our own script averages over energy, so counts and shares are approximate.", "A shell's centre is the mean energy of the middle 80% of its filled states, over all its element's atoms, and its marks are the means around their 10% and 90% points. Its count includes its share of the bonds, so a formally empty shell has one too.", "Energies are from the Fermi level, and states are counted down to −12 eV, or −17 for Ge 4s and Ge 4p. A shell may have gaps between its marks, so its centre is a mean and needn't be a level. Weight in a distant band can pull a mark far out, and the centre too.", "Densities of states are of both spins, and are converged to about 5%, except beside narrow peaks and in dips. Those at the Fermi level are averaged over about 0.1 eV, so beside a steep edge they take in its tail.", "The rest of the states lies in shells that aren't named, such as most elements' outer s, or in no orbital, as between the atoms. Most metals' empty p shells aren't projected on, so their neighbours' counts and shares take in part of that weight.", "These states are calculated without spin–orbit coupling, which would split Pt 5d.", "The remaining notes are on the crystal's structure and ground state.", "A real form can lie above another if it is made at high pressure or temperature. DFT can also misrank two forms, as r²SCAN puts rutile above anatase, and hcp Co above bcc."], "structure": {"cell": {"a": 6.724, "c": 3.558}, "sites": [["Pt", "3f", 0.3783, 0, 0], ["Pt", "3g", 0.7172, 0, 0.5], ["Ge", "1a", 0, 0, 0], ["Ge", "2d", "1/3", "2/3", 0.5]], "relaxed_in": "r²SCAN", "starting_structure": "a calculated one from the Materials Project"}, "values": {"filled_shells": {"Pt 5d": {"electrons_per_atom": 9.0, "centre_eV": -3.49, "lower_mark_eV": -6.1, "upper_mark_eV": -1.3}, "Ge 4s": {"electrons_per_atom": 1.4, "centre_eV": -9.98, "lower_mark_eV": -11.7, "upper_mark_eV": -3.0}, "Ge 4p": {"electrons_per_atom": 2.8, "centre_eV": -5.01, "lower_mark_eV": -7.5, "upper_mark_eV": -1.1}}, "states_at_the_fermi_level_per_eV_per_atom": 0.19, "mean_states_per_eV_per_atom_in_ranges_from_the_fermi_level": {"−1.5 to 0 eV": 0.63, "−0.3 to 0 eV": 0.24, "0 to 0.3 eV": 0.17, "0 to 1.5 eV": 0.24}, "shares_at_the_fermi_level_percent": {"Pt 5d": 51, "Ge 4p": 30, "Ge 4s": 8, "the rest": 10}, "states_at_the_fermi_level_per_eV_per_atom_of_its_element": {"Pt 5d": 0.14, "Ge 4s": 0.047, "Ge 4p": 0.17}}, "ground_state": {"method": "r²SCAN", "program": "our DFT code", "energy_above_hull_meV_per_atom": 68, "magnetic_order": "none"}, "notes_on_the_results": {"notes": ["Within 1.5 eV of the Fermi level the density of states, per eV and atom and averaged over about 0.1 eV, is highest (1.41) at −1.20 eV. It stays above half of that from −1.38 to −0.88 eV. Within 1.5 eV of the Fermi level it is lowest (0.11) at +0.50 eV.", "The remaining notes are on the crystal's structure and ground state.", "The crystal lies 68 meV per atom above another structure of this formula, one built by analogy with a form of Pt₂Si, in space group I4/mmm."]}, "run_times": {"this_property": ["Our DFT code, r²SCAN single point with density of states (9 atoms, 360 k-points, 2,178-point k-mesh for the density of states): 87 s on 4 vCPUs (Intel Xeon)."]}}